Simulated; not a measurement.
{"formula": "Ag2AuZn3", "space_group": "Fmmm", "property": "orbital make-up of the electronic states", "method": {"name": "r²SCAN, with Löwdin's projections of the states", "program": "our DFT code", "known_error": "In our tests on 61 crystals, our DFT code and VASP agreed within 0.05 eV on a centre and 1 point on a share nine times in ten, but another choice of orbitals often changes a share by 10 to 60% of itself, and typically moves a centre by 0.1 eV, or by 0.3 for an early metal's d and 0.7 for a metal's p."}, "notes": ["Our DFT code projects the states on free atoms' orbitals, made orthogonal by Löwdin's method, and our own script averages over energy, so counts and shares are approximate.", "A shell's centre is the mean energy of the middle 80% of its filled states, over all its element's atoms, and its marks are the means around their 10% and 90% points. Its count includes its share of the bonds, so a formally empty shell has one too.", "In our tests against measurement (in arXiv:1505.05245 and arXiv:2007.11150), r²SCAN put the d states of Zn and Cd 1.6 to 3.2 eV too high.", "Energies are from the Fermi level, and states are counted down to −12 eV, or −17 for Zn 3d. A shell may have gaps between its marks, so its centre is a mean and needn't be a level. Weight in a distant band can pull a mark far out, and the centre too.", "Densities of states are of both spins, and are converged to about 5%, except beside narrow peaks and in dips. Those at the Fermi level are averaged over about 0.1 eV, so beside a steep edge they take in its tail.", "These states are calculated without spin–orbit coupling, which would split Au 5d."], "caution": "Some of these results are doubtful; see the notes after them.", "values": {"filled_shells": {"Ag 4d": {"electrons_per_atom": 9.9, "centre_eV": -5.1, "lower_mark_eV": -6.5, "upper_mark_eV": -3.8}, "Au 5d": {"electrons_per_atom": 9.8, "centre_eV": -4.95, "lower_mark_eV": -6.9, "upper_mark_eV": -3.5}, "Zn 3d": {"electrons_per_atom": 10.0, "centre_eV": -7.79, "lower_mark_eV": -8.2, "upper_mark_eV": -7.0}}, "states_at_the_fermi_level_per_eV_per_atom": 0.22, "mean_states_per_eV_per_atom_in_ranges_from_the_fermi_level": {"−1.5 to 0 eV": 0.28, "−0.3 to 0 eV": 0.22, "0 to 0.3 eV": 0.19, "0 to 1.5 eV": 0.22}, "shares_at_the_fermi_level_percent": {"Ag 4d": 6, "Au 5d": 4, "Zn 3d": 1, "the rest": 90}, "states_at_the_fermi_level_per_eV_per_atom_of_its_element": {"Ag 4d": 0.037, "Au 5d": 0.047, "Zn 3d": 0.004}}, "structure": {"cell": {"a": 5.585, "b": 8.845, "c": 15.37}, "sites": [["Ag", "8f", 0.25, 0.25, 0.25], ["Ag", "8g", 0.2449, 0, 0], ["Au", "8i", 0, 0, 0.3351], ["Zn", "8i", 0, 0, 0.1672], ["Zn", "16m", 0, 0.2484, 0.0822]], "relaxed_in": "r²SCAN", "starting_structure": "a calculated one from the Alexandria database"}, "ground_state": {"method": "r²SCAN", "program": "our DFT code", "energy_above_hull_meV_per_atom": 42, "magnetic_order": "none"}, "notes_on_the_results": {"notes": ["Within 1.5 eV of the Fermi level the density of states, per eV and atom and averaged over about 0.1 eV, is highest (0.33) at −1.05 eV. Within 1.5 eV of the Fermi level it is lowest (0.18) at +0.25 eV.", "The rest of the states lies in shells that aren't named, such as most elements' outer s, or in no orbital, as between the atoms. At the Fermi level it is so large that the named shells are a poor description. Most metals' empty p shells aren't projected on, so their neighbours' counts and shares take in part of that weight."]}, "run_times": {"this_property": ["Our DFT code, r²SCAN single point with density of states (12 atoms, 8×8×8 k-mesh, 15×15×15 k-mesh for the density of states): 56 s on 16 vCPUs (AMD EPYC)."]}}